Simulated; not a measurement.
{"formula": "B6O", "space_group": "R-3m", "property": "relaxed structure and ground state", "method": {"name": "LAK", "program": "VASP 6.6.1", "in_general": "The crystal is relaxed with density functional theory in VASP, a plane-wave PAW code, using LAK, a meta-GGA functional, with spin. DFT starts from a learned potential's guess (PET-MAD or PET-OMat) where that lies near the starting structure, and from the starting structure too where the guess goes far. A few collinear magnetic orders are tried wherever a moment survives, and the relaxation keeps the starting symmetry unless such an order lowers it. All this is at 0 K, for perfectly ordered crystals, without zero-point energy, spin–orbit coupling, a Hubbard U or long-range dispersion forces. VASP gives the energies, forces and stresses, and our own optimiser moves the atoms and the cell, with the stress corrected for the finite cutoff."}, "structure": {"cell": {"a": 5.392, "c": 12.332}, "sites": [["B", "18h", 0.1103, 0.8897, 0.3875], ["B", "18h", 0.1585, 0.8415, 0.1405], ["O", "6c", 0, 0, 0.1222]], "relaxed_in": "LAK", "starting_structure": "a measured one from the Crystallography Open Database", "before_relaxation": {"space_group": "R-3m", "cell": {"a": 5.374, "c": 12.331}, "sites": [["B", "18h", 0.1123, 0.8877, 0.3877], ["B", "18h", 0.152, 0.848, 0.138], ["O", "6c", 0, 0, 0.125]]}}, "values": {"volume_Å3_per_atom": 7.39, "density_g_per_cm3": 2.59, "formation_energy_eV_per_atom": -0.748, "band_gap_eV": 2.32, "least_direct_gap_eV": 2.32, "magnetic_order": "none"}, "measured": ["Measured at an unlisted temperature: a = 5.374 Å and c = 12.331 Å (AIP Conference Proceedings 231, 201, 1991; COD 1540089). The relaxed volume is 0.7% larger. In the measured cell, the relaxed fractional coordinates put every atom within 0.07 Å of its measured place."], "notes_on_the_results": {"notes": ["Relaxed B₆O: space group R-3m, 14 atoms in the primitive cell, 7.39 Å³ per atom, 2.59 g/cm³", "Neighbours: B1 has 6 B (1 at 1.70, 4 at 1.78 and 1 at 1.81 Å). B2 has 1 O at 1.50 Å and 5 B (2 at 1.76, 2 at 1.78 and 1 at 1.81 Å). O has 3 B at 1.50 Å.", "Formation energy: −0.748 eV per atom, from α-rhombohedral B (space group R-3m) and O₂ molecules.", "Magnetism: no moments survive from a start with parallel spins.", "Band gap (LAK): 2.32 eV, direct, at the zone-boundary point k = (0, 0, 1.5). Here k is in the reciprocal axes of the conventional cell."]}, "run_times": {"this_calculation": ["VASP, LAK single point, 2 runs (14 atoms): 46 s (4×4×4 k-mesh, spin-polarised, light settings) and 99 s (6×6×6 k-mesh) on 4 vCPUs.", "The learned potential PET-OMat, finite-difference Hessian to precondition DFT's relaxation, 2 runs (14 atoms): 8 to 9 s each on 4 vCPUs (Intel Xeon).", "VASP, LAK relaxation, 2 runs (14 atoms, 3 steps): 1.9 min (4×4×4 k-mesh) and 2.8 min (6×6×6 k-mesh) on 4 vCPUs (Intel Xeon).", "VASP, LAK single point with band energies (14 atoms, 108 k-points, bands at 68 k-points): 2.1 min on 4 vCPUs (Intel Xeon).", "Together these used 38 vCPU-minutes."]}}